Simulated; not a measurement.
{"formula": "ZnBeO2", "space_group": "I-42d", "property": "surface energy and band edges", "of": {"face": "(1 1 0)", "termination": "O, with ZnBe at 0.19 Å beneath it as cut"}, "method": {"name": "r²SCAN on a slab, with HSE06 for the band edges that are marked so", "program": "dft", "known_error": "In our tests on ten faces, ionisation energies were on average 0.4 eV off in HSE06 and 0.8 in r²SCAN, and up to 1.1 and 1.7 too low (MgO), and seven faces' affinities 0.3 and 0.4 eV off on average, and up to 0.9 and 1.2; the surface energy is untested."}, "notes": ["The cut breaks 8.4 Be–O (1.66 Å) and 8.4 Zn–O (1.97 Å) bonds per nm², for the two new faces together.", "The slab is bare and stoichiometric. A learned potential (PET-OMat) chose its cut and starting positions, from which r²SCAN relaxed it, with its middle held. A reconstruction may have been missed.", "The remaining notes are on the crystal's structure and ground state.", "The gap in r²SCAN is typically 20 to 30% too narrow, by our tests."], "structure": {"cell": {"a": 4.256, "c": 7.915}, "sites": [["Zn", "4a", 0, 0, 0], ["Be", "4b", 0, 0, 0.5], ["O", "8d", 0.312, 0.25, 0.125]], "relaxed_in": "r²SCAN", "starting_structure": "a calculated one from the Materials Project", "slab": {"atoms": 48, "thickness_A": 18.1, "surface_cell": {"a": 4.97, "b": 4.97, "gamma": 105.5}}}, "values": {"surface_energy_J_per_m2": 1.32, "ionisation_energy_eV": 6.63, "electron_affinity_eV": 3.27, "ionisation_energy_hse06_eV": 7.44, "electron_affinity_hse06_eV": 2.82, "gap_at_face_eV": 3.37, "tensile_surface_stress_averaged_over_directions_N_per_m": -0.1, "outer_atoms_move_out_from_slab_middle_A": {"O": -0.04}}, "ground_state": {"method": "r²SCAN", "program": "dft", "energy_above_hull_meV_per_atom": 43, "magnetic_order": "none"}, "run_times": {"this_property": ["The learned potential PET-OMat, first guess at the structure, which DFT may not use (8 atoms): 7 s on 4 vCPUs (Intel Xeon).", "The learned potential PET-OMat, screening and relaxations of candidate slabs, 3 runs (at most 128 atoms): from 39 s (1 face) to 5.6 min (13 faces) on 16 vCPUs (AMD EPYC), summing to 7.7 min.", "r²SCAN relaxation in a fixed cell, 2 runs (cell with vacuum, 4 steps): 41 s (64 atoms, 8 k-points) and 65 s (32 atoms, 16 k-points) on 4 vCPUs (Intel Xeon).", "r²SCAN single point, 4 runs: from 4 s (8 atoms, 200 k-points) to 42 s (64 atoms, 10 k-points, cell with vacuum) on 4 vCPUs, summing to 82 s.", "r²SCAN relaxation in a fixed cell, 4 runs (cell with vacuum): from 18 s (48 atoms, 16 k-points, 4 steps) to 31 s (96 atoms, 8 k-points, 4 steps) on 16 vCPUs (AMD EPYC), summing to 96 s.", "r²SCAN single point, 5 runs (cell with vacuum): from 15 s (64 atoms, 6 k-points) to 29 s (96 atoms, 10 k-points) on 16 vCPUs (AMD EPYC), summing to 1.8 min.", "r²SCAN single point, 3 runs: from 13 s (16 atoms, 105 k-points) to 26 s (48 atoms, 6 k-points, cell with vacuum) on 4 vCPUs (AMD EPYC), summing to 57 s.", "r²SCAN single point with band energies, 3 runs (cell with vacuum): from 40 s (48 atoms, 25 k-points, bands at 38 k-points) to 62 s (96 atoms, 10 k-points, bands at 21 k-points) on 16 vCPUs (AMD EPYC), summing to 2.6 min.", "r²SCAN single point with band energies, 2 runs (8 atoms, bands at 1 k-point): 5 s (75 k-points) and 5 s (5×5×5 k-mesh) on 4 vCPUs (AMD EPYC).", "HSE06 single point with band energies (8 atoms, 75 k-points, bands at 1 k-point): 7 s on 16 vCPUs (AMD EPYC).", "HSE06 single point, 3 runs (cell with vacuum): from 28 s (32 atoms, 9 k-points) to 86 s (64 atoms, 6 k-points) on 16 vCPUs (AMD EPYC), summing to 2.7 min.", "Together these used 4.7 vCPU-hours.", "These runs were for 3 cuts of its faces together."]}}